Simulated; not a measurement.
{"formula": "Sr2Pt4Ga3Ge", "space_group": "P-4m2", "property": "relaxed structure and formation energy", "method": {"name": "r²SCAN", "program": "our DFT code", "known_error": "On alloys and other crystals with few anions or none in our tests, it missed measured formation enthalpies by 0.05 eV per atom and volumes by 1.5% on average. Its competing phases and elements may have used any of our builds. Put on one zero, their energies agreed within 0.13 meV per atom in nine of ten, but about one magnetic run in fifty ended in another state."}, "notes": ["A learned potential took the relaxation's first steps, and DFT finished it. No distortion of lower symmetry was looked for, except any that an order of spins or orbitals brings, so the crystal may be unstable against one.", "The values with spin–orbit coupling rest on a further run, with no atom moved. All the others leave it out. In our tests on six compounds, our DFT code and VASP differed by 0.01 eV per atom on average in the coupling's effect on the formation energy.", "The hull is built from a list of measured and predicted phases of these elements, in the same method. Most of those were relaxed by a learned potential and then loosely by DFT, which in a few left the potential's cell as it was.", "In our tests the cohesive energies of 22 transition metals missed by 0.4 eV per atom on average, and a compound carries its elements' errors in proportion.", "The states at the Fermi level are averaged over about 0.1 eV.", "A label such as Pt1 counts that element's sites, in the structure's order.", "The formation energy is relative to fcc Sr (ferromagnetic in r²SCAN, unlike the real metal; the moments lower that metal by about 8 meV per Sr atom), fcc Pt, α-Ga and diamond Ge.", "Our list of phases has no other structure of this formula, so none was compared."], "caution": "Some of these results are doubtful; see the notes after them.", "values": {"formation_energy_eV_per_atom": -0.912, "energy_above_hull_meV_per_atom": 4, "cohesive_energy_eV_per_atom": 4.78, "band_gap_eV": 0.0, "states_at_fermi_level_per_eV_per_atom": 0.46, "unenhanced_sommerfeld_coefficient_mJ_per_K2_per_mol_of_atoms": 1.08, "density_g_per_cm3": 10.4, "volume_Å3_per_atom": 19.76, "magnetic_order": "none", "formation_energy_with_spin_orbit_eV_per_atom": -0.885, "band_gap_with_spin_orbit_eV": 0.0, "states_at_fermi_level_with_spin_orbit_per_eV_per_atom": 0.49, "dimensions_of_bonding": 3, "is_polar": false, "nearest_neighbours_Å": {"Pt–Ga": 2.52, "Pt–Ge": 2.55, "Sr–Pt": 3.33}, "neighbours": {"Sr": "8 Pt (4 at 3.33 and 4 at 3.40 Å), 6 Ga (2 at 3.36 and 4 at 3.38 Å) and 2 Ge at 3.36 Å", "Pt1 and Pt2": "4 Ga at 2.54 Å, 4 Pt at 3.15 Å and 4 Sr at 3.33 Å", "Pt3": "3 Ga (1 at 2.52 and 2 at 2.55 Å), 2 Ge at 2.55 Å and 4 Sr at 3.40 Å", "Ga1": "4 Pt at 2.55 Å, 4 Ge at 3.15 Å and 4 Sr at 3.36 Å", "Ga2": "5 Pt (1 at 2.52 and 4 at 2.54 Å) and 4 Sr at 3.38 Å", "Ge": "4 Pt at 2.55 Å, 4 Ga at 3.15 Å and 4 Sr at 3.36 Å"}, "shortest_distances_of_other_pairs_Å": {"Ga–Ga": 3.99}, "lowest_mixture_of_other_formulas": [{"formula": "SrPt2Ga2", "space_group": "P4/nmm", "share_of_atoms": 0.5, "formation_energy_eV_per_atom": -0.935, "structure_is_from": "Alexandria"}, {"formula": "SrPt2GaGe", "space_group": "P4/nmm", "share_of_atoms": 0.5, "formation_energy_eV_per_atom": -0.896, "structure_is_from": "OQMD"}], "energy_above_that_mixture_meV_per_atom": 4}, "structure": {"cell": {"a": 4.45, "c": 9.978}, "sites": [["Sr", "2g", 0, 0.5, 0.248], ["Pt", "1a", 0, 0, 0], ["Pt", "1b", 0.5, 0.5, 0], ["Pt", "2g", 0, 0.5, 0.6239], ["Ga", "1c", 0.5, 0.5, 0.5], ["Ga", "2g", 0, 0.5, 0.8767], ["Ge", "1d", 0, 0, 0.5]], "relaxed_in": "r²SCAN", "before_relaxation": {"source": "a calculated one from the Alexandria database", "space_group": "P-4m2", "cell": {"a": 4.496, "c": 10.034}, "sites": [["Sr", "2g", 0, 0.5, 0.2473], ["Pt", "1a", 0, 0, 0], ["Pt", "1b", 0.5, 0.5, 0], ["Pt", "2g", 0, 0.5, 0.6233], ["Ga", "1c", 0.5, 0.5, 0.5], ["Ga", "2g", 0, 0.5, 0.8765], ["Ge", "1d", 0, 0, 0.5]]}}, "notes_on_the_results": {"notes": ["In a separate calculation of its elastic constants at 0 K, a strain lowered the structure's energy, so it came out mechanically unstable. These values are for it undistorted.", "The relaxed crystal is itself among the listed phases, one from Alexandria.", "No lower state came from starting with parallel or opposed spins."]}, "run_times": {"relaxation_and_ground_state": ["The learned potential PET-MAD, first guess at the structure, which DFT may not use (10 atoms): 13 s on 4 vCPUs (AMD EPYC).", "Our DFT code, r²SCAN single point, 9 runs (10 atoms): from 17 s (192 k-points, light settings) to 34 s (432 k-points) on 4 vCPUs (AMD EPYC), summing to 3.9 min.", "Our DFT code, r²SCAN single point, 3 runs (20 atoms, spin-polarised, light settings): from 17 s (98 k-points) to 31 s (128 k-points) on 16 vCPUs (AMD EPYC), summing to 70 s.", "Our DFT code, r²SCAN relaxation (10 atoms, 196 k-points, 5 steps): 11 s on 16 vCPUs (AMD EPYC).", "Our DFT code, r²SCAN single point with band energies (10 atoms, 256 k-points, bands at 115 k-points): 11 s on 16 vCPUs (AMD EPYC).", "Our DFT code, r²SCAN single point with density of states (10 atoms, 147 k-points, 1,176-point k-mesh for the density of states): 17 s on 16 vCPUs (AMD EPYC).", "Our DFT code, r²SCAN+SOC single point with density of states (10 atoms, 147 k-points, 1,176-point k-mesh for the density of states): 47 s on 16 vCPUs (AMD EPYC).", "Together these used 58 vCPU-minutes."]}}